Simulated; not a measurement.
{"formula": "Er2Au2Sn", "space_group": "P4_2/mnm", "property": "Mössbauer parameters", "of": {"nucleus": "197Au"}, "method": {"name": "r²SCAN", "program": "our DFT code", "known_error": "Those of linear gold(I) were 11 to 38% too small, and those of square-planar gold(III) up to 1.9 mm/s off, most of all where the measured one is near zero."}, "notes": ["Spin–orbit coupling is left out, which can move the gradients at and beside Au and Sn. In our tests it moved some heavy elements' by next to nothing, and Bi's in Bi₂Se₃ by over half.", "The line was fitted to shifts from −1.47 to +2.45 mm/s, so one outside that range may be further off.", "The remaining notes are on the crystal's structure and ground state.", "Er is calculated as trivalent, with its 4f electrons held in the core, so their moment and levels are left out. Its PAW file is pslibrary's, regenerated with an added f projector that was set by agreement with VASP.", "The ground state's values with spin–orbit coupling are our DFT code's without it, plus the changes that VASP finds in r²SCAN, since our DFT code can't add it with our PAW files that hold 4f electrons in the core."], "values": {"sites": {"Au": {"isomer_shift_mm_per_s": null, "quadrupole_splitting_mm_per_s": -1.06, "Vzz_1e21_V_per_m2": -9.17, "asymmetry": 0.74, "Vzz_axis": "towards a neighbouring Au"}}}, "structure": {"cell": {"a": 7.799, "c": 7.412}, "sites": [["Er", "4f", 0.1578, 0.1578, 0], ["Er", "4g", 0.3177, 0.6823, 0], ["Au", "8j", 0.3719, 0.3719, 0.2237], ["Sn", "4d", 0, 0.5, 0.25]], "relaxed_in": "r²SCAN", "starting_structure": "a measured one from the Crystallography Open Database"}, "ground_state": {"method": "r²SCAN", "program": "our DFT code", "energy_above_hull_meV_per_atom": 38, "magnetic_order_without_4f_moments": "none"}, "notes_on_the_results": {"notes": ["The parameters are for atoms at rest. Velocities are for the γ ray of 77.3 keV. The splitting has the sign of eQVzz, for the ground level's tabulated quadrupole moment Q of +547 mb (Stone, IAEA, INDC(NDS)-0833, 2021).", "At Au the isomer shift comes out as +5.88 mm/s.", "At Au, a coarser mesh of k-points changes the quadrupole splitting by 0.05 mm/s.", "By Löwdin's projections in our DFT code, Au's d orbitals hold 9.55 electrons, and dxy + dx²−y² − (dxz + dyz)/2 − dz² is +0.01, with z along the axis of Vzz. These counts move charge from anions to cations, so they compare only between sites with like neighbours, and to about 0.03 electron. A positive imbalance makes Vzz more positive, but uneven p orbitals, which aren't counted, often outweigh it.", "The isomer shift is against a source in Pt, from the density at the nucleus by a straight line that is fitted to the measured shifts of 12 sites. It misses those by nearly a fifth of their range, so the shift isn't given as a value. Any hyperfine field from the 4f moments of Er is left out."]}, "run_times": {"this_property": ["Our DFT code, r²SCAN single point with electric field gradients (20 atoms, 384 k-points): 3.8 min on 4 vCPUs (Intel Xeon).", "Our DFT code, r²SCAN single point with electric field gradients on a coarser k-mesh as a check (20 atoms, 200 k-points): 78 s on 4 vCPUs (Intel Xeon).", "Our DFT code, r²SCAN single point (20 atoms, 200 k-points): 28 s on 16 vCPUs (AMD EPYC).", "Together these used 28 vCPU-minutes."]}}